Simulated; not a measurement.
{"property": "capture of carriers at a defect's level", "host": "wurtzite GaN", "formula": "GaN", "space_group": "P6_3mc", "defect": "Al on a site of Ga next to a vacancy of Ga", "symbol": "Al_Ga–v_Ga", "level": "(-2/-3)", "series": ["Capture at the levels of Al_Ga–v_Ga in wurtzite GaN", "Capture at the (-2/-3) level of Al_Ga in wurtzite GaN, alone and with a neighbouring defect", "Capture at the (-2/-3) level of v_Ga in wurtzite GaN, alone and with a neighbouring defect"], "method": "Every value is calculated by DFT, and not measured, in our plane-wave PAW DFT code. Each is under its method's name: the screened hybrid HSE06; DD-r²SCAN, which is r²SCAN with a share of 1/ε∞ = 0.184 of unscreened exact exchange; the middle-range hybrid HISS; or plain r²SCAN, whose gap is too narrow. The cell has 156 sites, on r²SCAN's lattice, with one mean-value k-point and smooth cutoffs centred on 480 eV (HSE06 and HISS) and 510 eV (DD-r²SCAN and r²SCAN). Each charge's start came from a search of many sites, shapes and spins in r²SCAN and HSE06, on an earlier build. HSE06 relaxed those starts. To find two states that a downhill path joins, one charge's structure is then given the other charge and relaxed. Each method relaxed both states at those spins, and followed each along the line through the minima, with closed shells kept unpolarised. Lower electronic states were searched for at both minima's structures, and not at the other points. The points take a looser SCF tolerance than the default, which moved a test's energy by under 0.2 meV. Where the carrier leaves its orbital on the defect, the difference of the two curves is extended as a straight line. Levels have Kumagai and Oba's correction (Phys. Rev. B 89, 195205), and count from that method's own band edges. The ions beyond the cell are added, as a second vibration that a point charge displaces, to the relaxation energies, Huang–Rhys factors, light, barriers and cross-sections. Cross-sections follow Alkauskas, Yan and Van de Walle (Phys. Rev. B 90, 075202), on each method's anharmonic curves. All take HSE06's electron–phonon coupling with the bands within 26 meV of the edge, uncorrected for the cell's charge, and a point charge's Sommerfeld factor at HSE06's harmonic mean mass. That analysis is by our own code. There is no spin–orbit coupling, dispersion term, vibrational entropy or narrowing of the gap by vibrations.", "lab_check": {"result": "This kind missed most of the marks that were set before it was compared with measurements. Only its levels passed. The figures are HSE06's, mostly for Si, Ge and GaN, and no gate oxide or silicon nitride was checked.", "levels": "Passed in HSE06 and DD-r²SCAN, and missed in the other two. 55 of 57 were found, and missed by 0.13 eV on average (10% of the gap), and by up to 0.67. DD-r²SCAN's missed by 0.13, HISS's by 0.18 and r²SCAN's by 0.28. Differences within a host missed by 0.14 eV, which is 90% of their mean size, though those over 0.2 eV had the right sign in 93% of pairs. The only three in oxides (Ga₂O₃ and ZnO) were all about 0.4 eV too shallow (34 to 71% of their depth). HSE06's gaps of GaN and AlN are 8% too narrow, and the other hybrids' 5 to 16% too wide. Oxides' gaps may be further off.", "relaxation_energies": "Missed. 20 were too large by 0.17 eV on average (53% of the measured mean), as an offset and not a factor, and the other hybrids' were larger still. In GaN about 0.07 eV of that comes from how the measured ones are defined. Changes within a host were good to 28%, and those over 0.1 eV had the right sign in 96% of pairs. Ten phonon energies were 37% too low, largely as they leave out the ions beyond the cell.", "light": "Missed. All 16 energies were too low, by 0.45 eV on average (17%; DD-r²SCAN's missed by 12% and HISS's by 11%) and by up to 1.3 in ZnO, though changes over 0.2 eV within a host all had the right sign. Ten widths in GaN were within 11% on average, but their order was unreliable.", "cross_sections": "Missed badly. 30 of 44 got a value. The 16 that release under three times their relaxation energy were off by a median factor of 10, and by up to 10⁵. The other 14 were off by a median factor of about 6,000, and by up to 10¹⁰ or more, nearly all too low, as were all 7 at attractive centres.", "barriers": "Missed. The cross-sections' own had a value for only 11, which missed by 0.02 eV on average, or as much as their size. Of the 16 classical barriers on the curves, 8 were under 0.1 eV, and the rest were 0.12 to 2.3 eV. So a high barrier or a small cross-section here doesn't show that the real capture is slow."}, "known_error": "A random sample, of 69 levels of 25 defects, was repeated in HSE06 in a cell about twice as large, at one k-point. In gaps over 2 eV the levels moved by 0.3% of the gap on average, the relaxation energies by 1.5% of their mean and the barriers by 5% of theirs. In narrower gaps those were 1.3%, 7% and 27%, the last mostly in a few cases. Cross-sections typically moved under twofold, but at worst by over 10⁵ (in Ge). By the later, fuller set of those repeats, about one in nine distances between the minima, and one in seven Huang–Rhys factors, moved by 10% or more. Searching 26 crossings in all coordinates changed their barriers by about 20% of their mean, and lowered 5 by over 0.1 eV. In a small cell, VASP's HSE06 repeated 172 sums of the two relaxation energies to 0.3% of their mean in the wider gaps, and to 0.5% in the narrower. In one more it ended in another electronic state, and was 55% higher. A barrier that rests on an extended curve is rough. Searching 61 defects again, with three times the random moves, found a lower state at 7 of their 183 stable charges (4%).", "definitions": "Q is the mass-weighted distance along the straight line from the higher charge's minimum (x = 0) to the lower's (x = 1). A charge's relaxation energy is its energy at the other's structure above its own minimum. Its phonon energy is from the cell's curvature along Q about that minimum, and its Huang–Rhys factor counts the phonons in its relaxation. A barrier on the curves is the least classical energy at which the two states meet, with the carrier at its band's edge. Tunnelling or a crossing off the line can make a real activation energy far lower, and a repulsive centre's field adds to it. Marcus's is (released − λ)²/4λ, for the mean relaxation energy λ, where the two are within twofold. A capture is inverted if it releases more than the final charge's relaxation energy. Light's energies are vertical ones, between the level and that band's edge. They're given where they lie in the gap and both charges keep the carrier on the defect, and don't show that it glows. A width is at half height, for a Gaussian. It takes one vibration along the line for all those in the cell, and so is narrower than they would give wherever soft and stiff ones both take part. A cross-section is for direct capture by many phonons alone, into one final structure, and is the coefficient over √(3kT/m), with the density-of-states mass. It leaves out capture through excited or hydrogen-like states, other vibrations, Auger capture and light, so a real one can be far larger. The carrier is taken to be in its band, though many oxides trap holes by themselves. A host's atom between the sites, with an empty site beside it, has sometimes just swung aside by about 1 Å, with its bonds whole. A small v is a vacancy.", "band_gap_eV": {"HSE06": 3.21, "DD-r²SCAN": 3.69, "HISS": 4.06, "r²SCAN": 2.36}, "level_above_valence_band_eV": {"HSE06": 2.2, "DD-r²SCAN": 2.5, "HISS": 2.64, "r²SCAN": 1.72}, "distance_between_the_minima_u½Å": {"HSE06": 1.63, "DD-r²SCAN": 1.64, "HISS": 1.68, "r²SCAN": 1.38}, "longest_move_of_an_atom_Å": {"HSE06": 0.1, "DD-r²SCAN": 0.1, "HISS": 0.11, "r²SCAN": 0.08}, "part_of_each_relaxation_energy_from_ions_beyond_the_cell_eV": 0.14, "states": [{"charge": -2, "net_spin_μB": 1, "structure_in_HSE06": "A 4-fold site of Ga is empty, 3.17 Å from the Al.", "relaxation_energy_eV": {"HSE06": 0.56, "DD-r²SCAN": 0.6, "HISS": 0.7, "r²SCAN": 0.32}, "phonon_energy_meV": {"HSE06": 37, "DD-r²SCAN": 38, "HISS": 40, "r²SCAN": 34}, "Huang_Rhys_factor": {"HSE06": 13.0, "DD-r²SCAN": 14.0, "HISS": 15.0, "r²SCAN": 6.9}}, {"charge": -3, "net_spin_μB": 0, "structure_in_HSE06": "One Al lies on a 4-fold site of Ga, with 4 N at 1.79 to 1.93 Å. A 4-fold site of Ga is empty, 3.16 Å from the Al.", "relaxation_energy_eV": {"HSE06": 0.65, "DD-r²SCAN": 0.67, "HISS": 0.74, "r²SCAN": 0.51}, "phonon_energy_meV": {"HSE06": 41, "DD-r²SCAN": 42, "HISS": 44, "r²SCAN": 41}, "Huang_Rhys_factor": {"HSE06": 14.0, "DD-r²SCAN": 14.0, "HISS": 15.0, "r²SCAN": 10.0}}], "electron_capture": {"reaction": "Al_Ga–v_Ga(-2) + e⁻ → Al_Ga–v_Ga(-3)", "centre": "repulsive", "energy_released_eV": {"HSE06": 1.01, "DD-r²SCAN": 1.19, "HISS": 1.42, "r²SCAN": 0.64}, "barrier_on_the_curves_eV": {"HSE06": 0.05, "DD-r²SCAN": 0.09, "r²SCAN": 0.01}, "Marcus's_barrier_eV": {"HSE06": 0.07, "DD-r²SCAN": 0.12, "HISS": 0.17, "r²SCAN": 0.03}, "emitted_light_eV": {"HSE06": 0.36, "DD-r²SCAN": 0.52, "HISS": 0.68, "r²SCAN": 0.13}, "its_width_at_0_K_eV": {"HISS": 0.46}, "absorbed_light_that_frees_the_carrier_eV": {"HSE06": 1.57, "DD-r²SCAN": 1.8, "HISS": 2.12, "r²SCAN": 0.96}, "doubts_on_the_cross_section": "The coupling is that of one of several orbitals of nearly the same energy, so the carrier's own may differ.", "direct_multiphonon_cross_section_at_300_K_cm²": {"HSE06": 2e-20, "DD-r²SCAN": 6.9e-21, "HISS": 2e-21, "r²SCAN": 3.8e-20}, "its_range_among_the_hybrids_in_decades": 1.0, "in_HSE06": {"coupling_eV_per_u½Å": 0.0031, "coupling_taken_at": "Al_Ga–v_Ga(-3)", "Sommerfeld_factor_at_300_K": 0.0017, "coefficient_at_300_K_cm³_per_s": 5.1e-13, "cross_section_cm²": {"150 K": 2.1e-21, "450 K": 5.7e-20}, "its_activation_energy_near_300_K_eV": 0.07}}, "hole_capture": {"reaction": "Al_Ga–v_Ga(-3) + h⁺ → Al_Ga–v_Ga(-2)", "centre": "attractive", "energy_released_eV": {"HSE06": 2.2, "DD-r²SCAN": 2.5, "HISS": 2.64, "r²SCAN": 1.72}, "barrier_rests_on_an_extended_curve_in": "HSE06, DD-r²SCAN and HISS", "barrier_on_the_curves_eV": {"r²SCAN": "not found, as too few points count"}, "Marcus's_barrier_eV": {"HSE06": 1.06, "DD-r²SCAN": 1.35, "HISS": 1.28, "r²SCAN": 1.03}, "emitted_light_eV": {"HSE06": 1.64, "DD-r²SCAN": 1.89, "HISS": 1.94, "r²SCAN": 1.4}, "its_width_at_0_K_eV": {"HSE06": 0.37, "DD-r²SCAN": 0.39, "HISS": 0.44, "r²SCAN": 0.29}, "absorbed_light_that_frees_the_carrier_eV": {"HSE06": 2.85, "DD-r²SCAN": 3.17, "HISS": 3.38, "r²SCAN": 2.23}, "doubts_on_the_cross_section": "In HSE06 the capture releases over three times its relaxation energy, where one vibration gives far too little, and other routes usually take over. With the coupling at Al_Ga–v_Ga(-3) instead, HSE06 gives 1.5e-23 cm². An attractive centre often captures much faster through its hydrogen-like states.", "direct_multiphonon_cross_section_at_300_K_cm²": {"HSE06": "under 1e-24", "DD-r²SCAN": "under 1e-24", "HISS": "under 1e-24"}, "in_HSE06": {"coupling_eV_per_u½Å": 0.0045, "coupling_taken_at": "Al_Ga–v_Ga(-2)", "Sommerfeld_factor_at_300_K": 35.0}}, "agreement_between_methods": {"the_level_lies": {"in the gap's upper half": "HSE06, DD-r²SCAN, HISS and r²SCAN"}, "the_lower_barrier_on_the_curves_is": {"the electron's": "HSE06, DD-r²SCAN and HISS"}, "the_electron's_capture_is": {"inverted": "HSE06, DD-r²SCAN, HISS and r²SCAN"}, "the_hole's_capture_is": {"inverted": "HSE06, DD-r²SCAN, HISS and r²SCAN"}, "range_of_λ_among_the_hybrids_as_percent_of_its_mean": 18}, "atoms_in_HSE06": {"orbital_that_takes_the_carrier": "By Löwdin's projections at x = 0.5 and one k-point, which can make like atoms differ, it has 69% on N7 (mostly p), and 4% on the half of the atoms that is furthest from the defect.", "bonds_and_near_distances_that_change_most_Å_from_-2_to_-3": ["Ga2–N7 1.930 → 1.846", "Ga3–N7 1.920 → 1.840", "N7–Ga1 1.920 → 1.840", "N6–N5 3.465 → 3.532", "N6–N1 3.482 → 3.544", "N5–N1 3.536 → 3.587", "N8–Ga2 1.916 → 1.956", "N2–Ga1 1.935 → 1.971", "N9–Ga1 1.968 → 2.003"], "shortest_distances_between_a_vacancy's_neighbours_Å": ["N–N 3.47 → 3.53 (3.18 in the perfect crystal)", "N–N 3.48 → 3.54 (3.18 in the perfect crystal)", "N–N 3.53 → 3.53 (3.18 in the perfect crystal)", "N–N 3.54 → 3.52 (3.18 in the perfect crystal)", "N–N 3.55 → 3.54 (3.18 in the perfect crystal)", "N–N 3.54 → 3.59 (3.18 in the perfect crystal)"], "columns": "atom | place at x = 0, in Å from the defect's middle | move to x = 1, in Å | moments at x = 0 and 1, in μB | Bader charges likewise", "nearest_atoms": ["Al1 | -0.78 1.38 -0.01 | 0.00 -0.01 0.00 | 0.00 0.00 | 2.48 2.48", "N1 | 0.72 0.66 -0.67 | 0.01 0.04 0.00 | 0.02 0.00 | -1.90 -1.90", "N2 | -2.37 0.50 -0.62 | 0.00 -0.01 0.00 | 0.00 0.00 | -1.87 -1.88", "N4 | -0.84 3.21 -0.61 | 0.00 0.00 0.00 | 0.00 0.00 | -1.87 -1.87", "N5 | 2.50 -2.39 -0.69 | 0.04 -0.01 -0.01 | 0.02 0.00 | -1.66 -1.67", "N7 | -1.03 -2.42 -0.72 | 0.05 0.03 0.03 | 0.75 0.00 | -1.22 -1.67", "Ga3 | -0.78 -4.17 0.04 | -0.02 0.08 -0.04 | 0.03 0.00 | 1.69 1.69"]}, "curves_in_HSE06": {"columns": "x | Q in u½Å | the cell's energy in eV above its own minimum, of Al_Ga–v_Ga(-2) | of Al_Ga–v_Ga(-3). Brackets mark a point that the curve leaves out, as one charge's electrons are changing their state there or before it, and a dash one that wasn't obtained.", "points": ["-2.52 | -4.10 | 2.586 | 5.372", "-1.82 | -2.97 | 1.390 | 3.619", "-0.57 | -0.92 | 0.140 | 1.203", "0.00 | 0.00 | 0.000 | 0.505", "0.25 | 0.41 | 0.027 | 0.288", "0.50 | 0.81 | 0.107 | 0.130", "0.75 | 1.22 | 0.237 | 0.033", "1.00 | 1.63 | 0.413 | 0.000", "1.52 | 2.47 | (0.628) | 0.146", "2.04 | 3.32 | – | 0.610", "2.56 | 4.17 | – | 1.410", "3.10 | 5.04 | – | 2.610"]}, "host_crystal": {"primitive_cell_Å": ["3.1839 0.0000 0.0000", "-1.5920 2.7574 0.0000", "0.0000 0.0000 5.1846"], "supercell_matrix": [[3, -1, 1], [-2, -3, 2], [1, -2, -2]], "nearest_image_Å": 12.6, "means_over_directions_in_r²SCAN": {"optical_permittivity": 5.43, "static_permittivity": 9.95, "mean_longitudinal_optical_phonon_meV": 91}, "masses_of_one_band_and_valley_in_HSE06": {"electron": {"density_of_states": 0.2, "harmonic_mean": 0.2}, "hole": {"density_of_states": 1.4, "harmonic_mean": 0.51}}}, "run_times": ["HSE06 relaxation and search for lower electronic states in our DFT code, 3 runs (155 atoms): 19 to 21 s each on one H100.", "HSE06 in our DFT code: both charges' relaxations, the points of both curves, and the searches for lower electronic states (155 atoms): 157 s on one H100.", "HSE06 relaxation of the perfect supercell, and band edges in the primitive cell, in our DFT code (156 atoms): 19 s on one H200.", "HSE06 electron–phonon couplings with the band edges in our DFT code (155 atoms): 124 s on one H100.", "DD-r²SCAN in our DFT code: both charges' relaxations, the points of both curves, and the searches for lower electronic states (155 atoms): 180 s on one H100.", "DD-r²SCAN relaxation of the perfect supercell, and band edges in the primitive cell, in our DFT code (156 atoms): 17 s on one H200.", "HISS in our DFT code: both charges' relaxations, the points of both curves, and the searches for lower electronic states (155 atoms): 202 s on one H100.", "HISS relaxation of the perfect supercell, and band edges in the primitive cell, in our DFT code (156 atoms): 28 s on one H200.", "r²SCAN in our DFT code: both charges' relaxations, the points of both curves, and the searches for lower electronic states (155 atoms): 828 s on 32 vCPUs (AMD EPYC 9755).", "r²SCAN relaxation of the perfect supercell, and band edges in the primitive cell, in our DFT code (156 atoms): 12 s on one H200."]}